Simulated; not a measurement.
{"material": "YZn on 3C-SiC(110)", "family": "contacts to silicon carbide", "design": {"semiconductor": "3C-SiC", "face": "(110)", "contact": "YZn"}, "name": "YZn on 3C-SiC(110)", "semiconductor": "3C-SiC", "semiconductor_face": "(110)", "contact": "YZn", "contact_structure": "relaxed from COD 1541248", "contact_space_group": "Pm-3m", "spin": "none, so any magnetic order is left out", "terminating_element": null, "segregated_element": null, "method": "Periodic cells of alternating semiconductor and contact, each with two interfaces and its own orientation of the contact, which takes the strain. The learned potential PET-MAD chose each cell's endings and arrangement. Our DFT code then relaxed all but the semiconductor's middle in r²SCAN (PAW, 480 eV). A barrier joins r²SCAN's Fermi level to the bulk's HSE06 band edges through the electrostatic potential in that middle, with spin–orbit coupling in the valence edge. It and the interface energy are means of the cell's two interfaces. The interface energy is against the bulk semiconductor and the strained contact, whose strain energy is the learned potential's, at the chemical potentials given, which are in the middle of any range that is left free, and against the pure element for any added atoms. That with no reservoir has each cell at the potentials that favour it least, of those that the two crystals allow. A relaxation has settled once its forces are under 0.12 eV/Å and the next step promises under 0.03 eV, or once they are under 0.35 eV/Å and two steps have gained under 0.03 eV.", "check_against_measurements": {"summary": "This method failed its comparison with measurements on such contacts. Against 8 published barriers of cleanly laid or reacted contacts on bare 6H-SiC, it was 0.39 eV off (root mean square), and 0.18 eV too high on average. Seven more, on oxygen-covered 3C-SiC, were 0.71 eV too low. Over all 15, the difference between two contacts was 0.51 eV off, which is worse than the 0.41 eV of predicting none, and had the right sign in only 12 of 23 pairs that differ by 0.2 eV or more. Most compounds, and interface energies, are unchecked. The calculated gaps are 0.11 to 0.14 eV under the measured ones in Hara's thesis (Kyoto University). So these values are this method's, and aren't known to be a real contact's.", "properties": {}}, "notes": ["every interface is clean and at 0 K; the search lets the outer 3 to 4 Å of each crystal mix, which for a reactive metal can take up most or all of the contact, as that may be only 11 Å thick", "the search is short and can miss the lowest arrangement, and the barriers have no image lowering or band bending", "the k-mesh is shifted to leave out the zone's centre, so states at a band's very edge aren't sampled; a negative barrier means that the Fermi level lies in the band, and its size is rough", "VASP supplied the band edges' small steps from the k-mesh to the true extrema, and the spin–orbit shift"], "electron_barrier_eV": 0.46, "hole_barrier_eV": 1.76, "hse06_band_gap_eV": 2.22, "interface_energy_J_per_m2": 1.59, "interface_energy_with_no_reservoir_J_per_m2": 1.59, "values_are": "means over the cells", "cells_without_a_result": 0, "barrier_standard_error_eV": 0.19, "barrier_standard_error_is": "from the 0.27 eV by which such a contact's cells usually scatter", "chemical_potentials_against_the_elements_eV": {"Si": -0.36, "C": -0.36, "Y": -0.41, "Zn": -0.41}, "cells": [{"contact_face": "(110)", "contact_strains_percent": [-0.3, -0.3], "area_angstrom2": 53.6, "formula": "C48Si48Y18Zn18", "electron_barrier_eV": 0.45, "hole_barrier_eV": 1.77, "interface_energy_J_per_m2": 1.61, "k_mesh": [4, 4, 1], "largest_force_eV_per_angstrom": 0.089, "relaxation_settled": true, "thickest_mixed_layer_angstrom": 0.0, "contact_atoms": 36, "contact_atoms_over_3.6_angstrom_from_the_semiconductors": 24, "structure_from_the_learned_potential": {"lattice_angstrom": [[6.157, 0.0, 0.0], [0.0, 8.707, 0.0], [2.557, -3.591, 33.731]], "species": ["Zn", "Y", "Zn", "Zn", "Y", "Y", "Y", "Zn", "Y", "Y", "Zn", "Zn", "C", "C", "C", "Si", "Si", "Si", "C", "Si", "Si", "C", "C", "Si", "Si", "Si", "C", "C", "Si", "C", "Si", "C", "Si", "C", "Si", "C", "Si", "C", "Si", "C", "Si", "C", "Si", "C", "Si", "C", "Si", "C", "Si", "C", "Si", "C", "Si", "C", "Si", "C", "Si", "C", "Si", "C", "Si", "C", "Si", "C", "Si", "C", "Si", "C", "Si", "C", "Si", "C", "Si", "C", "Si", "C", "Si", "C", "Si", "C", "Si", "C", "Si", "C", "Si", "C", "Si", "C", "Si", "C", "Si", "C", "C", "C", "Si", "Si", "Si", "C", "C", "Si", "Si", "Si", "C", "Si", "Si", "C", "C", "C", "Zn", "Zn", "Y", "Y", "Zn", "Y", "Y", "Y", "Zn", "Zn", "Y", "Zn", "Y", "Zn", "Y", "Zn", "Y", "Zn", "Y", "Zn", "Y", "Zn", "Y", "Zn"], "cartesian_positions_angstrom": [[3.626, 5.055, -13.212], [4.743, 8.11, -13.236], [1.54, 8.119, -13.186], [5.62, 2.339, -13.065], [0.555, 5.142, -13.034], [2.547, 2.171, -12.901], [2.879, 6.822, -10.872], [5.965, 6.551, -10.559], [0.118, 0.81, -10.413], [4.487, 3.946, -10.401], [1.347, 4.312, -10.117], [3.185, 0.852, -10.05], [0.028, 3.18, -8.549], [3.041, 7.668, -8.533], [6.13, 7.704, -8.501], [4.606, 6.628, -8.457], [1.474, 6.616, -8.418], [1.642, 2.179, -8.41], [3.109, 3.309, -8.431], [4.584, 2.15, -8.344], [6.155, 4.324, -6.995], [4.629, 5.446, -6.965], [1.522, 5.435, -6.95], [3.066, 8.681, -6.94], [0.008, 0.007, -6.94], [3.082, 4.382, -6.946], [1.55, 1.077, -6.891], [4.61, 1.052, -6.864], [4.628, 6.526, -5.395], [3.078, 3.284, -5.392], [4.612, 2.19, -5.366], [3.079, 7.6, -5.396], [1.532, 6.524, -5.388], [6.154, 3.272, -5.411], [1.543, 2.188, -5.379], [6.16, 7.617, -5.398], [0.0, 0.0, -3.848], [4.618, 5.442, -3.848], [0.0, 4.354, -3.848], [4.618, 1.088, -3.848], [3.079, 0.0, -3.848], [1.539, 5.442, -3.848], [3.079, 4.354, -3.848], [1.539, 1.088, -3.848], [1.539, 2.177, -2.309], [0.0, 7.619, -2.309], [1.539, 6.531, -2.309], [0.0, 3.265, -2.309], [4.618, 2.177, -2.309], [3.079, 7.619, -2.309], [4.618, 6.531, -2.309], [3.079, 3.265, -2.309], [3.079, 4.354, -0.77], [1.539, 1.088, -0.77], [3.079, 0.0, -0.77], [1.539, 5.442, -0.77], [6.157, 4.354, -0.77], [4.618, 1.088, -0.77], [6.157, 0.0, -0.77], [4.618, 5.442, -0.77], [4.618, 6.531, 0.77], [3.079, 3.265, 0.77], [4.618, 2.177, 0.77], [3.079, 7.619, 0.77], [1.539, 6.531, 0.77], [0.0, 3.265, 0.77], [1.539, 2.177, 0.77], [0.0, 7.619, 0.77], [0.0, 0.0, 2.309], [4.618, 5.442, 2.309], [0.0, 4.354, 2.309], [4.618, 1.088, 2.309], [3.079, 0.0, 2.309], [1.539, 5.442, 2.309], [3.079, 4.354, 2.309], [1.539, 1.088, 2.309], [1.539, 2.177, 3.848], [0.0, 7.619, 3.848], [1.539, 6.531, 3.848], [0.0, 3.265, 3.848], [4.618, 2.177, 3.848], [3.079, 7.619, 3.848], [4.618, 6.531, 3.848], [3.079, 3.265, 3.848], [3.088, 4.349, 5.395], [1.539, 1.107, 5.391], [3.073, 0.013, 5.367], [1.539, 5.423, 5.396], [-0.007, 4.348, 5.388], [4.615, 1.095, 5.411], [0.004, 0.011, 5.379], [4.621, 5.441, 5.398], [3.07, 7.583, 6.864], [0.011, 7.608, 6.89], [1.543, 2.204, 6.944], [4.625, 6.538, 6.941], [1.526, 6.504, 6.94], [6.14, 3.257, 6.948], [3.09, 3.269, 6.963], [4.616, 2.146, 6.996], [3.044, 8.678, 8.347], [0.103, 0.002, 8.408], [1.57, 1.13, 8.427], [6.093, 4.435, 8.417], [3.068, 4.45, 8.454], [4.591, 5.525, 8.5], [1.501, 5.487, 8.531], [4.646, 1.001, 8.549], [1.647, 7.386, 10.075], [5.98, 2.125, 10.132], [2.958, 1.783, 10.389], [4.743, 7.35, 10.408], [4.44, 4.38, 10.55], [1.35, 4.637, 10.862], [1.012, 0.039, 12.884], [5.174, 2.986, 13.037], [4.068, 0.195, 13.038], [6.152, 5.968, 13.139], [3.181, 5.95, 13.226], [2.089, 2.908, 13.241], [1.028, 4.504, 15.605], [4.148, 4.444, 15.619], [3.136, 1.542, 15.636], [0.102, 1.59, 15.509], [5.178, 7.455, 15.601], [2.044, 7.454, 15.542], [5.164, 3.034, 18.144], [2.115, 3.026, 18.094], [1.055, 0.12, 18.12], [4.182, 0.121, 18.251], [3.117, 6.0, 18.056], [-0.006, 5.998, 18.147]]}, "structure_relaxed_in_r2scan": {"lattice_angstrom": [[6.157, 0.0, 0.0], [0.0, 8.707, 0.0], [2.564, -3.57, 33.701]], "species": ["Zn", "Y", "Zn", "Zn", "Y", "Y", "Y", "Zn", "Y", "Y", "Zn", "Zn", "C", "C", "C", "Si", "Si", "Si", "C", "Si", "Si", "C", "C", "Si", "Si", "Si", "C", "C", "Si", "C", "Si", "C", "Si", "C", "Si", "C", "Si", "C", "Si", "C", "Si", "C", "Si", "C", "Si", "C", "Si", "C", "Si", "C", "Si", "C", "Si", "C", "Si", "C", "Si", "C", "Si", "C", "Si", "C", "Si", "C", "Si", "C", "Si", "C", "Si", "C", "Si", "C", "Si", "C", "Si", "C", "Si", "C", "Si", "C", "Si", "C", "Si", "C", "Si", "C", "Si", "C", "Si", "C", "Si", "C", "C", "C", "Si", "Si", "Si", "C", "C", "Si", "Si", "Si", "C", "Si", "Si", "C", "C", "C", "Zn", "Zn", "Y", "Y", "Zn", "Y", "Y", "Y", "Zn", "Zn", "Y", "Zn", "Y", "Zn", "Y", "Zn", "Y", "Zn", "Y", "Zn", "Y", "Zn", "Y", "Zn"], "cartesian_positions_angstrom": [[3.673, 5.078, -13.216], [4.73, 8.026, -13.16], [1.551, 8.065, -13.192], [5.611, 2.27, -13.086], [0.566, 5.098, -13.065], [2.555, 2.165, -12.907], [2.844, 6.736, -10.86], [5.935, 6.551, -10.591], [0.11, 0.818, -10.367], [4.494, 3.913, -10.467], [1.336, 4.295, -10.071], [3.193, 0.761, -10.023], [0.037, 3.18, -8.574], [3.052, 7.685, -8.55], [6.132, 7.708, -8.52], [4.606, 6.607, -8.479], [1.477, 6.631, -8.406], [1.66, 2.18, -8.41], [3.106, 3.334, -8.441], [4.571, 2.157, -8.367], [6.158, 4.326, -6.994], [4.632, 5.452, -6.959], [1.523, 5.446, -6.943], [3.069, 8.687, -6.942], [0.006, 0.014, -6.943], [3.087, 4.39, -6.941], [1.554, 1.082, -6.887], [4.61, 1.065, -6.871], [4.63, 6.526, -5.397], [3.078, 3.286, -5.388], [4.612, 2.189, -5.369], [3.08, 7.602, -5.398], [1.53, 6.527, -5.386], [6.156, 3.273, -5.409], [1.544, 2.186, -5.378], [6.16, 7.624, -5.395], [0.0, 0.0, -3.848], [4.618, 5.442, -3.848], [0.0, 4.354, -3.848], [4.618, 1.088, -3.848], [3.079, 0.0, -3.848], [1.539, 5.442, -3.848], [3.079, 4.354, -3.848], [1.539, 1.088, -3.848], [1.539, 2.177, -2.309], [0.0, 7.619, -2.309], [1.539, 6.531, -2.309], [0.0, 3.265, -2.309], [4.618, 2.177, -2.309], [3.079, 7.619, -2.309], [4.618, 6.531, -2.309], [3.079, 3.265, -2.309], [3.079, 4.354, -0.77], [1.539, 1.088, -0.77], [3.079, 0.0, -0.77], [1.539, 5.442, -0.77], [6.157, 4.354, -0.77], [4.618, 1.088, -0.77], [6.157, 0.0, -0.77], [4.618, 5.442, -0.77], [4.618, 6.531, 0.77], [3.079, 3.265, 0.77], [4.618, 2.177, 0.77], [3.079, 7.619, 0.77], [1.539, 6.531, 0.77], [0.0, 3.265, 0.77], [1.539, 2.177, 0.77], [0.0, 7.619, 0.77], [0.0, 0.0, 2.309], [4.618, 5.442, 2.309], [0.0, 4.354, 2.309], [4.618, 1.088, 2.309], [3.079, 0.0, 2.309], [1.539, 5.442, 2.309], [3.079, 4.354, 2.309], [1.539, 1.088, 2.309], [1.539, 2.177, 3.848], [0.0, 7.619, 3.848], [1.539, 6.531, 3.848], [0.0, 3.265, 3.848], [4.618, 2.177, 3.848], [3.079, 7.619, 3.848], [4.618, 6.531, 3.848], [3.079, 3.265, 3.848], [3.091, 4.348, 5.397], [1.539, 1.109, 5.388], [3.073, 0.011, 5.37], [1.541, 5.425, 5.399], [-0.009, 4.351, 5.386], [4.617, 1.095, 5.409], [0.005, 0.01, 5.378], [4.62, 5.448, 5.397], [3.071, 7.594, 6.872], [0.015, 7.612, 6.888], [1.548, 2.214, 6.941], [4.625, 6.544, 6.945], [1.529, 6.509, 6.943], [6.141, 3.269, 6.943], [3.094, 3.273, 6.958], [4.62, 2.146, 6.995], [3.031, 8.684, 8.37], [0.124, 0.004, 8.41], [1.568, 1.157, 8.44], [6.095, 4.455, 8.404], [3.065, 4.429, 8.477], [4.593, 5.53, 8.524], [1.513, 5.507, 8.551], [4.656, 1.001, 8.575], [1.656, 7.288, 10.033], [5.968, 2.099, 10.087], [2.964, 1.75, 10.458], [4.732, 7.37, 10.37], [4.409, 4.393, 10.582], [1.31, 4.542, 10.86], [1.002, 0.063, 12.888], [5.174, 2.964, 13.075], [4.038, 0.145, 13.052], [6.158, 5.924, 13.154], [3.164, 5.891, 13.148], [2.13, 2.938, 13.255], [1.024, 4.512, 15.63], [4.123, 4.456, 15.577], [3.164, 1.531, 15.668], [0.142, 1.558, 15.515], [5.16, 7.44, 15.594], [2.036, 7.452, 15.496], [5.175, 3.029, 18.091], [2.11, 3.015, 18.108], [1.063, 0.112, 18.066], [4.208, 0.085, 18.227], [3.103, 5.997, 18.032], [-0.021, 6.007, 18.167]]}}, {"contact_face": "(110)", "contact_strains_percent": [5.7, 5.7], "area_angstrom2": 40.2, "formula": "C36Si36Y12Zn12", "electron_barrier_eV": 0.48, "hole_barrier_eV": 1.75, "interface_energy_J_per_m2": 1.57, "k_mesh": [6, 4, 1], "largest_force_eV_per_angstrom": 0.061, "relaxation_settled": true, "thickest_mixed_layer_angstrom": 0.0, "contact_atoms": 24, "contact_atoms_over_3.6_angstrom_from_the_semiconductors": 16, "structure_from_the_learned_potential": {"lattice_angstrom": [[3.079, 4.354, 0.0], [-6.157, 4.354, 0.0], [-3.085, 0.002, 33.183]], "species": ["Zn", "Zn", "Y", "Y", "Y", "Zn", "Y", "Zn", "C", "C", "Si", "Si", "C", "Si", "Si", "C", "C", "Si", "Si", "C", "Si", "C", "Si", "C", "Si", "C", "Si", "C", "Si", "C", "Si", "C", "Si", "C", "Si", "C", "Si", "C", "Si", "C", "Si", "C", "Si", "C", "Si", "C", "Si", "C", "Si", "C", "Si", "C", "Si", "C", "Si", "C", "Si", "C", "Si", "C", "Si", "C", "Si", "C", "Si", "C", "Si", "C", "C", "Si", "C", "Si", "C", "Si", "Si", "C", "Si", "Si", "C", "C", "Zn", "Y", "Zn", "Y", "Y", "Y", "Zn", "Zn", "Y", "Zn", "Y", "Zn", "Y", "Zn", "Y", "Zn"], "cartesian_positions_angstrom": [[-1.624, 4.2, -12.996], [-4.458, 6.312, -13.0], [1.606, 5.328, -12.998], [-1.556, 7.454, -12.98], [0.12, 3.136, -10.716], [0.051, 6.334, -10.541], [-3.03, 5.183, -10.382], [-0.041, 0.174, -10.142], [-3.101, 7.561, -8.52], [-3.053, 3.353, -8.508], [-1.474, 6.628, -8.437], [-1.549, 2.255, -8.396], [-0.016, 3.27, -8.41], [1.478, 2.195, -8.368], [-3.093, 8.671, -6.962], [1.536, 5.422, -6.943], [-1.525, 5.467, -6.934], [-3.059, 4.378, -6.951], [-0.01, 4.357, -6.938], [-4.631, 5.402, -6.903], [-1.534, 6.542, -5.387], [-3.07, 3.275, -5.403], [-4.628, 6.527, -5.378], [-3.087, 7.612, -5.397], [-1.536, 2.178, -5.388], [-0.002, 3.27, -5.383], [-3.079, 4.354, -3.848], [-1.539, 5.442, -3.848], [-6.157, 4.354, -3.848], [-4.618, 5.442, -3.848], [0.0, 4.354, -3.848], [-1.539, 1.088, -3.848], [-1.539, 6.531, -2.309], [-3.079, 3.265, -2.309], [-4.618, 6.531, -2.309], [-3.079, 7.619, -2.309], [-1.539, 2.177, -2.309], [0.0, 3.265, -2.309], [-3.079, 4.354, -0.77], [-1.539, 5.442, -0.77], [-6.157, 4.354, -0.77], [-4.618, 5.442, -0.77], [0.0, 4.354, -0.77], [-1.539, 1.088, -0.77], [-1.539, 6.531, 0.77], [-3.079, 3.265, 0.77], [-4.618, 6.531, 0.77], [-3.079, 7.619, 0.77], [-1.539, 2.177, 0.77], [0.0, 3.265, 0.77], [-3.079, 4.354, 2.309], [-1.539, 5.442, 2.309], [-6.157, 4.354, 2.309], [-4.618, 5.442, 2.309], [0.0, 4.354, 2.309], [-1.539, 1.088, 2.309], [-1.539, 6.531, 3.848], [-3.079, 3.265, 3.848], [-4.618, 6.531, 3.848], [-3.079, 7.619, 3.848], [-1.539, 2.177, 3.848], [0.0, 3.265, 3.848], [-3.075, 4.354, 5.389], [-1.542, 5.446, 5.382], [-6.151, 4.365, 5.387], [-4.609, 5.451, 5.402], [-0.01, 4.349, 5.379], [-1.548, 1.08, 5.396], [-0.013, 3.224, 6.903], [-1.55, 6.533, 6.938], [-3.065, 7.642, 6.932], [1.558, 2.198, 6.952], [-3.082, 3.242, 6.94], [-1.552, 2.139, 6.962], [-0.058, 4.37, 8.369], [-1.554, 5.443, 8.408], [-3.085, 4.424, 8.398], [0.065, 0.095, 8.436], [-4.59, 5.522, 8.508], [1.519, 5.383, 8.521], [-1.587, 2.352, 10.144], [1.593, 3.0, 10.375], [-4.56, 4.15, 10.539], [-1.418, 5.31, 10.713], [-0.024, 0.919, 12.973], [-3.012, 3.153, 12.994], [0.158, 4.12, 12.988], [-3.173, 6.371, 12.992], [1.585, 3.09, 15.421], [-4.554, 4.223, 15.353], [-1.474, 5.31, 15.359], [-1.498, 2.044, 15.374], [0.044, 0.916, 17.76], [-3.016, 6.397, 17.822], [-3.019, 3.134, 17.817], [0.036, 4.22, 17.802]]}, "structure_relaxed_in_r2scan": {"lattice_angstrom": [[3.079, 4.354, 0.0], [-6.157, 4.354, 0.0], [-3.062, -0.014, 33.266]], "species": ["Zn", "Zn", "Y", "Y", "Y", "Zn", "Y", "Zn", "C", "C", "Si", "Si", "C", "Si", "Si", "C", "C", "Si", "Si", "C", "Si", "C", "Si", "C", "Si", "C", "Si", "C", "Si", "C", "Si", "C", "Si", "C", "Si", "C", "Si", "C", "Si", "C", "Si", "C", "Si", "C", "Si", "C", "Si", "C", "Si", "C", "Si", "C", "Si", "C", "Si", "C", "Si", "C", "Si", "C", "Si", "C", "Si", "C", "Si", "C", "Si", "C", "C", "Si", "C", "Si", "C", "Si", "Si", "C", "Si", "Si", "C", "C", "Zn", "Y", "Zn", "Y", "Y", "Y", "Zn", "Zn", "Y", "Zn", "Y", "Zn", "Y", "Zn", "Y", "Zn"], "cartesian_positions_angstrom": [[-1.605, 4.276, -13.022], [-4.456, 6.419, -13.042], [1.542, 5.335, -12.981], [-1.561, 7.534, -12.98], [0.052, 3.153, -10.688], [0.016, 6.387, -10.523], [-3.029, 5.229, -10.355], [0.005, 0.081, -10.208], [-3.086, 7.553, -8.519], [-3.038, 3.356, -8.523], [-1.463, 6.628, -8.424], [-1.544, 2.256, -8.372], [-0.01, 3.264, -8.403], [1.486, 2.194, -8.385], [-3.084, 8.664, -6.965], [1.539, 5.414, -6.938], [-1.52, 5.466, -6.92], [-3.056, 4.381, -6.949], [-0.008, 4.356, -6.929], [-4.63, 5.402, -6.908], [-1.533, 6.543, -5.383], [-3.067, 3.273, -5.402], [-4.627, 6.523, -5.382], [-3.087, 7.61, -5.396], [-1.534, 2.176, -5.386], [-0.001, 3.267, -5.381], [-3.079, 4.354, -3.848], [-1.539, 5.442, -3.848], [-6.157, 4.354, -3.848], [-4.618, 5.442, -3.848], [0.0, 4.354, -3.848], [-1.539, 1.088, -3.848], [-1.539, 6.531, -2.309], [-3.079, 3.265, -2.309], [-4.618, 6.531, -2.309], [-3.079, 7.619, -2.309], [-1.539, 2.177, -2.309], [0.0, 3.265, -2.309], [-3.079, 4.354, -0.77], [-1.539, 5.442, -0.77], [-6.157, 4.354, -0.77], [-4.618, 5.442, -0.77], [0.0, 4.354, -0.77], [-1.539, 1.088, -0.77], [-1.539, 6.531, 0.77], [-3.079, 3.265, 0.77], [-4.618, 6.531, 0.77], [-3.079, 7.619, 0.77], [-1.539, 2.177, 0.77], [0.0, 3.265, 0.77], [-3.079, 4.354, 2.309], [-1.539, 5.442, 2.309], [-6.157, 4.354, 2.309], [-4.618, 5.442, 2.309], [0.0, 4.354, 2.309], [-1.539, 1.088, 2.309], [-1.539, 6.531, 3.848], [-3.079, 3.265, 3.848], [-4.618, 6.531, 3.848], [-3.079, 7.619, 3.848], [-1.539, 2.177, 3.848], [0.0, 3.265, 3.848], [-3.073, 4.353, 5.385], [-1.54, 5.443, 5.38], [-6.151, 4.365, 5.382], [-4.606, 5.449, 5.401], [-0.008, 4.345, 5.382], [-1.547, 1.079, 5.395], [-0.011, 3.224, 6.908], [-1.546, 6.533, 6.927], [-3.058, 7.642, 6.919], [1.563, 2.204, 6.947], [-3.078, 3.237, 6.937], [-1.545, 2.133, 6.964], [-0.052, 4.37, 8.383], [-1.548, 5.441, 8.401], [-3.081, 4.432, 8.371], [0.077, 0.098, 8.421], [-4.576, 5.53, 8.521], [1.533, 5.375, 8.516], [-1.536, 2.258, 10.204], [1.592, 3.046, 10.345], [-4.596, 4.204, 10.515], [-1.484, 5.321, 10.685], [-0.02, 0.997, 12.963], [-3.075, 3.15, 12.969], [0.17, 4.226, 13.026], [-3.144, 6.44, 13.007], [1.595, 3.141, 15.439], [-4.57, 4.247, 15.354], [-1.504, 5.298, 15.36], [-1.541, 2.029, 15.372], [0.055, 0.962, 17.807], [-3.025, 6.415, 17.889], [-3.042, 3.121, 17.881], [-0.0, 4.203, 17.873]]}}], "run_times": ["structure search with the learned potential PET-MAD, 2 runs (96 to 132 atoms): 445 to 708 s each on 16 vCPUs (AMD EPYC).", "r²SCAN relaxation in our DFT code, 2 runs (96 to 132 atoms): 59 to 80 s each on 16 vCPUs (Intel Xeon).", "r²SCAN single point in our DFT code (132 atoms): 294 s on 16 vCPUs (Intel Xeon).", "r²SCAN single point in our DFT code (96 atoms): 62 s on 16 vCPUs (Intel Xeon)."]}